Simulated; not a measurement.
{"formula": "K4NiF6", "space_group": "R-3c", "property": "refractive index and optical absorption", "method": {"name": "r²SCAN+U by independent particles, moved to HSE06's gap, without excitons, local fields, phonons or spin–orbit coupling", "program": "dft", "known_error": "We have no test on magnets, and in our tests on 54 other crystals with direct gaps over 1.2 eV, it missed the refractive index measured below the gap by 3% on average."}, "notes": ["In a magnet one shift for all transitions is crude, and those within an ion's own shell, which colour many such crystals, are missing.", "The onsets share the error of HSE06's gap. In our tests on 44 magnetic insulators of 3d metals, HSE06 missed the measured gap, mostly an edge of absorption, by 0.7 eV on average, and was usually too wide.", "The remaining notes are on the crystal's structure and ground state.", "In our tests on five chlorides and bromides, the gap in r²SCAN with a U was up to 1.5 eV too narrow. We have tested no fluoride, whose gap may be several eV too narrow.", "r²SCAN+U can choose the wrong magnetic order, or give one to a crystal that really has none."], "caution": "The crystal's structure or ground state is in some doubt; see the notes after the results.", "values": {"refractive_index_at_long_wavelengths": 1.43, "electronic_permittivity": 2.06, "refractive_index_at_589_nm": 1.44, "refractive_index_at_589_nm_by_polarisation": {"across c": 1.44, "along c": 1.45}, "birefringence_at_long_wavelengths": 0.006, "birefringence_at_589_nm": 0.006, "abbe_number": 90, "onset_of_direct_absorption_at_1_per_μm_eV": 7.82, "onset_above_band_gap_eV": 1.3, "onset_of_direct_absorption_at_10_per_μm_eV": 7.88, "direct_absorption_at_589_nm_per_μm": 0, "efficiency_of_an_ideal_solar_cell_0.5_μm_thick_by_direct_absorption_percent": 0.0}, "structure": {"cell": {"a": 9.967, "c": 12.504}, "sites": [["K", "6a", 0, 0, 0.25], ["K", "18e", 0.3664, 0, 0.25], ["Ni", "6b", 0, 0, 0], ["F", "36f", 0.0234, 0.177, 0.4058]], "relaxed_in": "r²SCAN+U (U = 2.4 eV on Ni)", "starting_structure": "a calculated one from the Alexandria database"}, "ground_state": {"method": "r²SCAN+U", "program": "dft", "energy_above_hull_meV_per_atom": 11, "magnetic_order": "ferromagnetic", "kind_of_order_is_decided_in_this_method": false}, "notes_on_the_results": {"notes": ["Every transition is moved up by 1.11 eV, which makes the least direct gap 6.56 eV, as in HSE06. The band gap in HSE06 is 6.51 eV, and without a phonon or the flip of a spin nothing is absorbed between the two.", "The transition across r²SCAN+U's least direct gap, at Γ, is forbidden or nearly so: its Kane energy 2|p|²/m is under 0.01 eV. The first transition at that point whose mean Kane energy is 1 eV or more lies 1.59 eV higher.", "Direct absorption that is under 1 per μm, but can still matter in a thick piece, begins at the least direct gap of 6.56 eV.", "The polarisations' onsets lie close together: their spread, from where one reaches 1 per μm to where all do, is 0.01 eV.", "Up to 14 eV, the mean ε₂, smoothed by 0.1 eV, has 6 peaks, of which the lowest in energy and the most prominent are 0.77 at 8.1 eV, 1.7 at 9.2 eV, 1.4 at 11.8 eV and 1.7 at 13.4 eV.", "The remaining notes are on the crystal's structure and ground state.", "The magnetic order is undecided, since the lowest states are too close to rank with confidence."]}, "run_times": {"this_property": ["HSE06 single point with band energies (22 atoms, 3×3×3 k-mesh, bands at 4 k-points, spin-polarised): 2.4 min on 16 vCPUs (Intel Xeon).", "r²SCAN+U single point with independent-particle optics (22 atoms, 108 k-points, 182 bands, k·p interpolation between the k-points, spin-polarised): 30 s on 16 vCPUs (Intel Xeon).", "r²SCAN+U single point with independent-particle optics (22 atoms, 108 k-points, 1 k-point for the optics, 55 empty bands, spin-polarised): 20 s on 16 vCPUs (AMD EPYC).", "Together these used 51 vCPU-minutes."]}}